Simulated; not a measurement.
{"formula": "Ra2In2O5", "space_group": "Ima2", "property": "point defect", "of": {"defect": "Dy on In's site", "site": ["In", "4a", 0, 0, 0.4961]}, "method": {"name": "HSE06 supercell at one k-point, with the atoms held where r²SCAN left them after a search in PBEsol, and corrected for its size, with the 4f electrons of Dy held in the core, as many as Dy³⁺ has", "program": "VASP 6.6.1, with our DFT code for the band gap and the permittivities, and pydefect 0.10.1 for the correction", "known_error": "This sort of defect wasn't checked systematically, but donors' levels deeper than 0.1 eV were 0.3 eV from measured ones on average, and anion vacancies' 0.5 eV; any level at which the 4f shell of Dy gains or loses an electron is missing, and so is any charge that needs one; it binds localised holes less deeply than our study in r²SCAN, by up to 2 eV in the widest gaps."}, "notes": ["VASP then ran HSE06 on three of the defect's structures and on the perfect cell, with the atoms held. Those are the states that were stable in r²SCAN or might become so, and the hybrid hasn't tested any other charge. The valence-band top is the perfect cell's highest level, moved by r²SCAN's step from its k-point to the true top, and the gap of 1.9 eV is HSE06's by our DFT code. These values leave out spin–orbit coupling, which hardly changes the ground state's gap.", "The 4f electrons of Dy are held in the core, so any band edge, level or trapping that they would bring is left out.", "An electron that might trap itself beside it wasn't sought. Only the nearest neighbours are listed, so longer bonds may be left out.", "The remaining notes are on the crystal's structure and ground state.", "Nearly all the compounds of Ra from which the hull is built are copies of like elements' compounds, so a missing competing phase is likelier than usual.", "The gap of an oxide of Zn, Cd, In or tetravalent Sn in r²SCAN is often half the real one."], "values": {"host_band_gap_eV": 1.89, "stable_charges": [0], "transition_levels": []}, "structure": {"cell": {"a": 16.945, "b": 6.203, "c": 6.092}, "sites": [["Ra", "8c", 0.1112, 0.0101, 0], ["In", "4a", 0, 0, 0.4961], ["In", "4b", 0.25, 0.5599, 0.0163], ["O", "4b", 0.25, 0.6521, 0.3433], ["O", "8c", 0.0064, 0.7459, 0.2497], ["O", "8c", 0.1366, 0.0491, 0.4784]], "relaxed_in": "r²SCAN", "starting_structure": "a guess, made by putting other elements into another crystal's structure, with its cell estimated from like compounds, by learned potentials and a fit to DFT's volumes"}, "ground_state": {"method": "r²SCAN", "program": "our DFT code", "energy_above_hull_meV_per_atom": 10, "magnetic_order": "none"}, "notes_on_the_results": {"notes": ["Charges from +2 to −2 were calculated, in a supercell of 72 atoms whose images lie 9.5 Å apart. There, at one mean-value k-point, away from Γ, VASP relaxed 18 defect structures with PBEsol, and then, with r²SCAN, the best at each charge that the defect held. A relaxation stops, often at its first step in the second functional, once it is predicted to gain under 4 meV more in the first or 8 meV in the second, and that gain is counted. One that runs out of steps may have up to 50 meV left. The size correction (after Kumagai and Oba) uses a static permittivity of 13.5 to 16.4 by axis. Of two sites it is on the one that is lowest at a charge of 0, by 0.61 eV in PBEsol. Its other charges were started only there, and on another site its levels may differ.", "The defect is neutral at every Fermi level, with no level found in the gap. No positive state was found to be stable in the gap (though the crossing (+1/0) lies only 0.19 eV inside the valence band). No negative state was found to be stable in the gap.", "Counting from the valence-band top, the study from r²SCAN's energies, in the same gap, has (+1/0) at 0.13 eV. That study's energy at a charge of +1 isn't plain r²SCAN's, whose self-interaction tends to spread a carrier. The trapped hole's energy is taken from its orbital, as calculated in the same structure without that carrier.", "At a charge of 0, it has 6 O at 2.24 to 2.34 Å, where In had 6 O at 2.17 to 2.34 Å."]}, "run_times": {"this_property": ["Our DFT code, r²SCAN single point (18 atoms, 32 k-points): 44 s on 4 vCPUs (Intel Xeon).", "Our DFT code, HSE06 single point with band energies (18 atoms, 32 k-points, bands at 1 k-point): 2.8 min on 32 vCPUs (Intel Xeon).", "Our DFT code, r²SCAN single point with band energies (18 atoms, 64 k-points, bands at 4 k-points): 84 s on 4 vCPUs (Intel Xeon).", "Our DFT code, r²SCAN DFPT Γ-point phonons, permittivity and Born charges with their ground state (18 atoms, 75 k-points, 192-point k-mesh for the field's response in a reduced basis): 44 min on 16 vCPUs (Intel Xeon).", "pydefect, finite-size charge corrections, 22 runs: 2 to 9 s each on 4 vCPUs, summing to 76 s.", "Its runs, timed or not, include those on the perfect crystal, and the semilocal search for the defect's structures."]}}